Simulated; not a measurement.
{"formula": "TiTaV2O6", "space_group": "P1", "property": "magnetic ground state among collinear orders", "method": {"name": "r²SCAN+U (U = 1.4 eV on Ti and 1 eV on V)", "program": "dft", "known_error": "On oxides and halides with a U in our tests, it told rightly whether a magnet has a net moment or is an antiferromagnet in 158 of 184, missed measured ordered moments by 0.3 μB on average, and gave an order to 10 of 11 that really have none. Its competing phases and elements may have used any of our builds. Put on one zero, their energies agreed within 0.13 meV per atom in nine of ten, but about one magnetic run in fifty ended in another state."}, "notes": ["The moments are spins alone, and a site's is that within a sphere whose radius is about 0.4 of its atom's shortest bond.", "A label such as V1 counts that element's sites, in the structure's order.", "The values with spin–orbit coupling rest on a further run, with no atom moved and the spins started along c. All the others leave it out.", "In our tests on oxides, the gap in r²SCAN with a U missed measured ones by 0.5 eV on average, and was about as often too wide as too narrow.", "With a U, an order of the d orbitals can distort a crystal far more than it really does."], "caution": "Some of these results are doubtful; see the notes after them.", "structure": {"cell": {"a": 5.17, "b": 5.182, "c": 5.594, "alpha": 89.44, "beta": 62.53, "gamma": 60.09}, "sites": [["Ti", "1a", 0, 0, 0], ["Ta", "1a", 0.9937, 0.4996, 0.4954], ["V", "1a", 0.3836, 0.3073, 0.9068], ["V", "1a", 0.388, 0.8087, 0.4067], ["O", "1a", 0.1645, 0.6049, 0.699], ["O", "1a", 0.171, 0.7216, 0.2022], ["O", "1a", 0.4913, 0.122, 0.2115], ["O", "1a", 0.5226, 0.8819, 0.6952], ["O", "1a", 0.8875, 0.3962, 0.2108], ["O", "1a", 0.8929, 0.2248, 0.7027]], "relaxed_in": "r²SCAN+U (U = 1.4 eV on Ti and 1 eV on V)", "starting_structure": "a calculated one from the Alexandria database"}, "values": {"magnetic_order": "antiferromagnetic", "kind_of_order_is_decided_in_this_method": true, "net_moment_μB_per_formula_unit": 0.0, "site_moments_μB": {"Ti": [0.67, -0.67], "V1": [2.09, -2.09], "V2": [2.08, -2.08]}, "with_spin_orbit": {"sizes_of_spin_moments_μB": {"Ti": 0.67, "V": 2.09}}, "without_it_on_the_same_k_points": {"sizes_of_spin_moments_μB": {"Ti": 0.67, "V": 2.09}}, "list_of_orders": [{"order": "spins opposed in none of the Ti–V2 pairs at 2.86 Å, all of the Ti–V1 pairs at 2.99 Å, all at 3.05 Å, all at 3.08 Å, none of the Ti–V2 pairs at 3.53 Å and none at 3.57 Å", "energy_meV_per_magnetic_atom": -54}, {"order": "the ground state's order (spins opposed in all of the Ti–V2 pairs at 2.86 Å, none of the Ti–V1 pairs at 2.99 Å, none at 3.05 Å, all at 3.08 Å, none of the Ti–V2 pairs at 3.53 Å and half at 3.57 Å)", "energy_meV_per_magnetic_atom": -53}, {"order": "spins opposed in none of the Ti–V2 pairs at 2.86 Å, all of the Ti–V1 pairs at 2.99 Å, none at 3.05 Å, all at 3.08 Å, none of the Ti–V2 pairs at 3.53 Å and all at 3.57 Å", "energy_meV_per_magnetic_atom": -52}, {"order": "parallel spins", "energy_meV_per_magnetic_atom": 0}]}, "ground_state": {"method": "r²SCAN+U", "program": "dft", "energy_above_hull_meV_per_atom": 22}, "notes_on_the_results": {"notes": ["By their coarse meshes of k-points, the list's energies can be several meV off.", "The crystal's relaxation began in space group R3 with 10 atoms in the primitive cell, and didn't keep that symmetry.", "The lowest calculated mixture of competing phases rests on the fitted energy of V, with which that metal's compounds are usually off by 0.1 eV for each of its atoms, and seldom by over 0.3. Alloys and other metal-rich compounds of V are left out in r²SCAN+U, and one of them might lower the mixture.", "Spins are opposed in all of the Ti–V2 pairs at 2.82 Å and in all of the Ti–V1 pairs at 2.99 Å. The spins form alternating (1 1 −1) layers, 2.8 Å apart.", "This is the lowest state found from 34 collinear starts. The list's distances and energies, per Ti or V atom, are from rougher runs with fewer k-points, on the structure relaxed from parallel spins. With the two compared states relaxed and with the full k-points, this state lies 65 meV per Ti or V atom below parallel spins. The order that is lowest in the list ends 2.7 meV per Ti or V atom above this one. Started afresh on this state's own structure, with no atom moved, parallel spins lie 79 meV per Ti or V atom above it. The list leaves out further states, from −49 up.", "The electrons with a U may settle in several states, and this is the lowest that a search found in this cell. The orbitals with a U have less symmetry than the starting structure, and the atoms were free to follow. A run that starts from free atoms' orbitals, with high parallel spins, ends instead in a metal. That lies 30 meV per atom above the lowest state that a search of the orbitals finds, with both on a starting guess that a learned potential had relaxed and DFT hadn't."]}}